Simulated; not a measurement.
{"fragment": "NiI2", "formula": "NiI2", "face": "Ni₂Al₃(10-11)", "about": "Part of a network of reactions for the thermal atomic layer deposition of Ni2Al3 on itself. The slab was cut from the crystal at rev-vdW-DF2's lattice (a = 4.023, c = 4.895 Å), and is 8.5 Å thick, with its lowest 56% of atoms held and Al outermost. In rev-vdW-DF2 it had the lowest surface energy of 27 endings of 9 low-index faces that aren't polar, each in its smallest cell, at chemical potentials midway between those of the film's equilibria with its two neighbouring solids. In rev-vdW-DF2's tests of this slab with Cl, CO and an adatom, a finer k-mesh than the energies' moved an energy of adsorption by up to 0.01 eV (0.9%), a wider cell (where the site was the same) by 0.01 eV (0.9%), and more held layers by 0.04 eV (2.9%), where the percentages are of those energies' mean size.", "method": "Plane-wave PAW DFT. rev-vdW-DF2 made the structures and vibrations, from starts that learned potentials proposed, and r²SCAN+rVV10, optB88-vdW and RPBE are single points on those structures. optB88-vdW is close kin to rev-vdW-DF2, so their agreement shows little, and RPBE has no dispersion, so it binds large fragments too weakly. A star marks what is adsorbed. Each fragment is alone in its cell on a clean face, where a film that grows is crowded and rough. Energies are electronic, with no zero-point energy unless they say so. The slab is Al60Ni30, with its lowest 50 atoms held, in a cell of 1.21 nm² by 25 Å, with a dipole correction. Its k-mesh is 2×2 shifted for structures and 3×3 for energies, which are extrapolated from a Gaussian smearing of 0.2 eV. Each energy had a search for lower electronic states. rev-vdW-DF2's also tested for a magnet, and the other methods have spin only where it found one. Free molecules and solids were relaxed in rev-vdW-DF2 too, in cells and meshes of their own, and each method has one cutoff for them and the slab. Atoms count as bonded within 1.22 times the sum of their covalent radii plus 0.1 Å, and hollows of different stacking aren't told apart. Wavenumbers are with the slab held still, so by the reduced mass the stretch of a bond to one of its atoms is too low, by up to about half where that atom is much the lighter.", "search": "The learned potential PET-MAD relaxed 112 starts, which were made by docking it at random sites. It then tried 64 changes to the lowest. Another learned potential relaxed 144 more starts. DFT relaxed 3 of the proposed structures.", "known_errors": ["Against 9 binding energies of H, O and small molecules on Ru, Rh and Ir, derived from measurements, the mean absolute error was 0.33 eV (29% of the mean size) in rev-vdW-DF2, 0.49 (43%) in r²SCAN+rVV10, 0.33 (29%) in optB88-vdW and 0.29 (25%) in RPBE. In rev-vdW-DF2, all of them were too strong. RPBE's error is mostly that of NH₃ and two alkanes, which it binds too weakly or not at all. In rev-vdW-DF2, 7 differences between them of over 0.2 eV (0.61 on average) were 25% off, and 100% had the right sign. So rev-vdW-DF2 missed our pass mark (0.2 eV and 25%, with differences under 50% off and 85% right in sign). Trends between faces are barely tested. No measured case had a halogen, a precursor or a large ligand, or was on Mo or a compound.", "In all 26 whole reactions that were checked against tabulated enthalpies (of metal halides, carbonyls and RuO₄), all four methods put the way from the gaseous precursor to the film too far uphill, by a mean 1.6 to 1.9 eV a molecule (47% to 57% of the mean size). Their spread doesn't show this error, and how it's shared among the steps is unknown.", "A random 75 early fragments were searched again, about three times as hard and from another seed. In rev-vdW-DF2 that found a state over 0.1 eV lower (3% of a mean formation energy) in 6 of them, by at most 0.8 eV. The larger ones among them had had about 50 to 65 starts on PET-MAD, where later ones have 112."], "adsorption_energy_eV": {"reaction": "NiI2(g) → NiI2*", "unpaired_electrons_in_the_gas": 2, "rev-vdW-DF2": -5.6, "r²SCAN+rVV10": -5.52, "optB88-vdW": -5.61, "RPBE": -4.52, "range": "1.09 eV, 21% of their mean size (0.09 eV without RPBE)", "signs": "agree"}, "formation_energy_eV": {"reaction": "Ni(solid) + 2 HI(g) → NiI2* + H2(g)", "rev-vdW-DF2": -4.71, "r²SCAN+rVV10": -4.94, "optB88-vdW": -4.88, "RPBE": -4.12, "range": "0.82 eV, 18% of their mean size (0.23 eV without RPBE)", "signs": "agree"}, "desorption": {"about": "Whole, by detailed balance with an ideal gas, assuming that every collision sticks with no barrier, on 15 sites a nm². It may react sooner. The adsorbate's atoms vibrate harmonically on a rigid slab, with imaginary modes and those under 50 cm⁻¹ raised to that, which understates the entropy of what is loosely bound.", "°C": [200, 300, 400], "rev-vdW-DF2_zero_point_change_on_adsorbing_eV": 0.02, "free_energy_of_adsorption_at_10_Pa_eV": {"rev-vdW-DF2": [-4.24, -3.96, -3.69], "r²SCAN+rVV10": [-4.16, -3.88, -3.61], "optB88-vdW": [-4.25, -3.98, -3.71], "RPBE": [-3.16, -2.89, -2.61]}, "log10_rate_constant_per_s": {"rev-vdW-DF2": [-41.5, -31.2, -24.1], "r²SCAN+rVV10": [-40.6, -30.5, -23.5], "optB88-vdW": [-41.6, -31.4, -24.2], "RPBE": [-30.0, -21.8, -16.0], "range": [11.6, 9.6, 8.2], "range_without_RPBE": [1.0, 0.9, 0.7]}}, "in_rev-vdW-DF2": {"bonded": "Ni to 4 Al; I to 1 Al (×2)", "bonds_to_the_slab_Å": {"Ni1–Al(s)": [2.37, 2.39, 2.39, 2.39], "I2–Al(s)": [2.73], "I3–Al(s)": [2.74]}, "own_bonds_Å": {"Ni1–I2": 2.62, "Ni1–I3": 2.61}, "bader_charge_e": -2.66, "bader_charges_e": {"Ni1": -1.54, "I2": -0.56, "I3": -0.55}, "work_function_eV": {"clean": 3.87, "with_it": 4.49}, "largest_move_of_a_slab_atom_Å": 0.34, "wavenumbers_cm-1": "15 21 45 61 96 110 161 204 213", "poses_and_their_eV_above_it_on_the_structures_mesh": [["Ni to 4 Al; I to 1 Al (×2)", 0.0], ["Ni to 4 Al and 1 Ni; I to 1 Al (×2)", 0.35]], "structure_Å": "Ni1 0.00 0.00 1.48; I2 1.12 1.89 2.91; I3 -1.13 -1.89 2.89; Al(s) -1.57 0.94 -0.05; Al(s) 1.58 -0.94 -0.05; Al(s) 1.03 1.72 0.18; Al(s) -1.01 -1.69 0.16"}, "run_times": ["a search for a fragment's poses with the learned potential PET-MAD (93 atoms): 556 s on 16 vCPUs (Intel Xeon).", "relaxations with a learned potential, and not DFT (93 atoms): 10 s on one shared H100.", "rev-vdW-DF2 relaxation of a slab, 4 runs (90 to 93 atoms): 31 to 192 s each on 16 vCPUs (AMD EPYC, Intel Xeon).", "rev-vdW-DF2 single point on a slab, with a search for lower electronic states, 3 runs (90 to 93 atoms): 43 to 650 s each on 16 vCPUs (Intel Xeon).", "r²SCAN+rVV10 single point on a slab, with a search for lower electronic states, 2 runs (90 to 93 atoms): 125 to 135 s each on 16 vCPUs (AMD EPYC).", "optB88-vdW single point on a slab, with a search for lower electronic states, 2 runs (90 to 93 atoms): 32 to 199 s each on 16 vCPUs (AMD EPYC, Intel Xeon).", "RPBE single point on a slab, with a search for lower electronic states, 2 runs (90 to 93 atoms): 42 to 55 s each on 16 vCPUs (AMD EPYC).", "rev-vdW-DF2 force constants of an adsorbate by finite differences in the DFT code (93 atoms): 589 s on 16 vCPUs (Intel Xeon)."]}